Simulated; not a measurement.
{"formula": "Ti3TaN4", "space_group": "Pm-3m", "property": "core-level binding energy in X-ray photoemission", "of": {"line": "Ta 4f7/2"}, "method": {"name": "HSE06 without the valence electrons' spin–orbit coupling, with a core electron lifted to the Fermi level on one atom in a supercell of 64 atoms, and the valence electrons relaxed (ΔSCF)", "program": "dft", "known_error": "In our tests without moments, this calculation in HSE06 put 15 measured lines of elements past Ti too low by 0.4 to 2.8 eV, so only differences between one element's crystals should be set against measurements."}, "notes": ["By the DFT code's own estimate, its PAW data for the atom with the hole could move these energies by up to 0.25 eV.", "The energies are the calculation's own, with no measured line to set their scale. In the supercell, the DFT code's search for a lower state of the electrons was off. Satellites, vibrations and surfaces are left out."], "structure": {"cell": {"a": 4.28}, "sites": [["Ti", "3c", 0, 0.5, 0.5], ["Ta", "1a", 0, 0, 0], ["N", "1b", 0.5, 0.5, 0.5], ["N", "3d", 0.5, 0, 0]], "relaxed_in": "r²SCAN", "starting_structure": "an ordered model of a disordered alloy, made by putting other elements into a structure from the Materials Project or the Crystallography Open Database and relaxing it with the learned potential PET-OMat"}, "values": {"binding_energy_from_the_fermi_level_eV": 23.93, "counted_from": "the Fermi level"}, "ground_state": {"method": "r²SCAN", "program": "dft", "energy_above_hull_meV_per_atom": 64, "magnetic_order": "none"}, "notes_on_the_results": {"notes": ["The same calculation in plain r²SCAN gives 24.50 eV. Part of that difference is the core's own, and alike in all of the element's crystals."]}, "run_times": {"this_property": ["HSE06 single point (8 atoms, 432 k-points): 41 s on 16 vCPUs (AMD EPYC).", "HSE06 ΔSCF core-level binding energy from a ground state and a spin-polarised core-hole run (64 atoms, 54 k-points): 17 min on 32 vCPUs (AMD EPYC).", "r²SCAN single point (8 atoms, 432 k-points): 5 s on 4 vCPUs (AMD EPYC).", "r²SCAN ΔSCF core-level binding energy from a ground state and a spin-polarised core-hole run (64 atoms, 54 k-points): 45 s on 16 vCPUs (AMD EPYC).", "Together these used 9.5 vCPU-hours."]}}